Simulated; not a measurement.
{"series": "Core levels after adsorption of compounds of W on bare MgO(100)", "what_changes": "the ligands", "about": "These values are gathered from the members' own records, and the series may have further members that aren't given here. A pair of members is compared in the methods that have both. The methods disagree on it if two put it in opposite orders, each by more than any stated margin, and it's otherwise too close to tell if one is within that margin. Signs are counted likewise. A percentage is null where the mean size is within the margin. Agreement between methods doesn't show that they're right.", "quantities": [{"quantity": "shift from the substrate's own line, of a surface atom that the species has changed, in eV", "methods_and_checks": ["Plane-wave PAW DFT in VASP 6.6.1, as the difference of total energies with and without a core hole, corrected on a surface for the hole's periodic images. Each functional takes the same structure, which r²SCAN+rVV10 in our DFT code relaxed, mostly from a learned potential's proposal. Each element's binding energies are tied to one measured line, so the functionals' agreement on their size shows little, and it's their changes between members that test them. The runs have a frozen core, and on our test molecules r²SCAN's 2p shifts of Al, Si, P and S were on average 6 to 7% larger than all-electron PySCF's, by up to 0.6 eV, and some metals' were off by as large a share or more. A small shift whose initial- and final-state parts nearly cancel can be off by a larger one. A member with unlike atoms of an element gives the sort that its note names. Unless the quantity names an element, that atom can be of another element from one member to the next, as the one that binds comes first. Outside metals each face has its own zero, its vacuum level, so a change of binding energy between faces includes that of their potentials, and spectra wouldn't show it as it stands. Members can differ in their site and coverage, and their own records have the known errors."], "members": [{"member": "WF6", "note": "2p3/2 of surface Mg bonded to 5 O, and to F of the species; its sort is unchecked against measurements", "r²SCAN": 0.81, "HSE06": 0.88, "PBEsol": 0.79}, {"member": "W(CO)6", "note": "2p3/2 of surface Mg bonded to 5 O, and to O of the species; its sort is unchecked against measurements", "r²SCAN": 0.62, "HSE06": 0.66, "PBEsol": 0.62}, {"member": "W(NtBu)2(NMe2)2", "note": "2p3/2 of surface Mg bonded to 5 O, and to N of the species; the mean of 2 at 0.16 and 1 at 0.63 in r²SCAN; its sort is unchecked against measurements", "r²SCAN": 0.32, "HSE06": 0.37, "PBEsol": 0.3}], "agreement": {"margin": 0.1, "all methods": {"on_each_member's_sign": {"agree": 3, "disagree": 0}, "on_each_pair's_order": {"agree": 3, "disagree": 0}}, "HSE06 against r²SCAN": {"on_each_member's_sign": {"agree": 3, "disagree": 0}, "on_each_pair's_order": {"agree": 3, "disagree": 0}, "mean_difference": 0.0533, "mean_absolute_difference_as_percent_of_the_mean_size": 9.1, "mean_absolute_difference_in_changes_between_members_as_percent_of_their_mean_size": 6.1}, "PBEsol against r²SCAN": {"on_each_member's_sign": {"agree": 3, "disagree": 0}, "on_each_pair's_order": {"agree": 3, "disagree": 0}, "mean_difference": -0.0133, "mean_absolute_difference_as_percent_of_the_mean_size": 2.3, "mean_absolute_difference_in_changes_between_members_as_percent_of_their_mean_size": 4.1}}}, {"quantity": "W 4f7/2 binding energy from the clean face's vacuum level, in eV", "methods_and_checks": ["Plane-wave PAW DFT in VASP 6.6.1, as the difference of total energies with and without a core hole, corrected on a surface for the hole's periodic images. Each functional takes the same structure, which r²SCAN+rVV10 in our DFT code relaxed, mostly from a learned potential's proposal. Each element's binding energies are tied to one measured line, so the functionals' agreement on their size shows little, and it's their changes between members that test them. The runs have a frozen core, and on our test molecules r²SCAN's 2p shifts of Al, Si, P and S were on average 6 to 7% larger than all-electron PySCF's, by up to 0.6 eV, and some metals' were off by as large a share or more. A small shift whose initial- and final-state parts nearly cancel can be off by a larger one. A member with unlike atoms of an element gives the sort that its note names. Unless the quantity names an element, that atom can be of another element from one member to the next, as the one that binds comes first. Outside metals each face has its own zero, its vacuum level, so a change of binding energy between faces includes that of their potentials, and spectra wouldn't show it as it stands. Members can differ in their site and coverage, and their own records have the known errors."], "members": [{"member": "W(CO)6", "note": "4f7/2 of W in W(CO)6, bonded to 6 C, and to Mg of the surface; its sort is unchecked against measurements", "r²SCAN": 35.92, "HSE06": 35.66, "PBEsol": 35.88}, {"member": "W(NtBu)2(NMe2)2", "note": "4f7/2 of W in W(NtBu)2(NMe2)2, bonded to 4 N, and to O of the surface; its sort is unchecked against measurements", "r²SCAN": 37.94, "HSE06": 38.09, "PBEsol": 37.65}], "agreement": {"margin": 0.1, "all methods": {"on_each_member's_sign": {"agree": 2, "disagree": 0}, "on_each_pair's_order": {"agree": 1, "disagree": 0}}, "HSE06 against r²SCAN": {"on_each_member's_sign": {"agree": 2, "disagree": 0}, "on_each_pair's_order": {"agree": 1, "disagree": 0}, "mean_difference": -0.055, "mean_absolute_difference_as_percent_of_the_mean_size": 0.6, "mean_absolute_difference_in_changes_between_members_as_percent_of_their_mean_size": 20.3}, "PBEsol against r²SCAN": {"on_each_member's_sign": {"agree": 2, "disagree": 0}, "on_each_pair's_order": {"agree": 1, "disagree": 0}, "mean_difference": -0.165, "mean_absolute_difference_as_percent_of_the_mean_size": 0.4, "mean_absolute_difference_in_changes_between_members_as_percent_of_their_mean_size": 12.4}}}, {"quantity": "C 1s binding energy from the clean face's vacuum level, in eV", "methods_and_checks": ["Plane-wave PAW DFT in VASP 6.6.1, as the difference of total energies with and without a core hole, corrected on a surface for the hole's periodic images. Each functional takes the same structure, which r²SCAN+rVV10 in our DFT code relaxed, mostly from a learned potential's proposal. Each element's binding energies are tied to one measured line, so the functionals' agreement on their size shows little, and it's their changes between members that test them. The runs have a frozen core, and on our test molecules r²SCAN's 2p shifts of Al, Si, P and S were on average 6 to 7% larger than all-electron PySCF's, by up to 0.6 eV, and some metals' were off by as large a share or more. A small shift whose initial- and final-state parts nearly cancel can be off by a larger one. A member with unlike atoms of an element gives the sort that its note names. Unless the quantity names an element, that atom can be of another element from one member to the next, as the one that binds comes first. Outside metals each face has its own zero, its vacuum level, so a change of binding energy between faces includes that of their potentials, and spectra wouldn't show it as it stands. Members can differ in their site and coverage, and their own records have the known errors."], "members": [{"member": "W(CO)6", "note": "1s of C in W(CO)6, bonded to O and W, and to O of the surface; its own record has a doubt; its sort is unchecked against measurements. Its energy was slow to settle, probably as electrons drifted into a level that the hole pulls down, so every functional's value may include some or all of that transfer.", "r²SCAN": 291.49, "HSE06": 291.76, "PBEsol": 291.52}, {"member": "W(NtBu)2(NMe2)2", "note": "1s of C in W(NtBu)2(NMe2)2, bonded to 3 H and N; its sort is unchecked against measurements", "r²SCAN": 289.79, "HSE06": 289.79, "PBEsol": 289.75}], "agreement": {"margin": 0.1, "all methods": {"on_each_member's_sign": {"agree": 2, "disagree": 0}, "on_each_pair's_order": {"agree": 1, "disagree": 0}}, "HSE06 against r²SCAN": {"on_each_member's_sign": {"agree": 2, "disagree": 0}, "on_each_pair's_order": {"agree": 1, "disagree": 0}, "mean_difference": 0.135, "mean_absolute_difference_as_percent_of_the_mean_size": 0.0, "mean_absolute_difference_in_changes_between_members_as_percent_of_their_mean_size": 15.9}, "PBEsol against r²SCAN": {"on_each_member's_sign": {"agree": 2, "disagree": 0}, "on_each_pair's_order": {"agree": 1, "disagree": 0}, "mean_difference": -0.005, "mean_absolute_difference_as_percent_of_the_mean_size": 0.0, "mean_absolute_difference_in_changes_between_members_as_percent_of_their_mean_size": 4.1}}}]}